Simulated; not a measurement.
{"formula": "Tl2B2Se7", "space_group": "C2/c", "property": "spin–orbit splittings at the band edges", "method": {"name": "r²SCAN with spin–orbit coupling", "program": "dft", "known_error": "In our tests on 11 semiconductors with no atom heavier than tellurium, r²SCAN's split-off energies were typically 5% under the measured ones (in Carrier and Wei, arXiv:cond-mat/0403409), while its gaps are usually too narrow, and its spin splittings have had only one test against measurement (Sakano et al., arXiv:1205.3005)."}, "notes": ["The bands, and so the gap, were made self-consistent with spin–orbit coupling, with no atom moved.", "The crystal has an inversion, which with time reversal keeps every level twofold, so no band's spins are split.", "Coordinates of k are in the reciprocal axes of the conventional cell.", "The remaining notes are on the crystal's structure and ground state.", "The gap in r²SCAN+rVV10 is typically 20 to 30% too narrow, by our tests."], "structure": {"cell": {"a": 15.244, "b": 7.081, "c": 11.913, "beta": 119.24}, "sites": [["Tl", "8f", 0.1064, 0.2257, 0.0276], ["B", "8f", 0.1163, 0.2778, 0.3497], ["Se", "4e", 0, 0.4657, 0.25], ["Se", "8f", 0.0839, 0.0143, 0.2685], ["Se", "8f", 0.1283, 0.301, 0.5275], ["Se", "8f", 0.2316, 0.3891, 0.3301]], "relaxed_in": "r²SCAN+rVV10", "starting_structure": "a measured one from the Crystallography Open Database"}, "values": {"r²SCAN_gap_without_the_coupling_eV": 1.51, "r²SCAN_gap_with_the_coupling_eV": 1.46, "valence_top_at": "near k = (0.33, 0, 0.33)", "conduction_bottom_at": "near k = (0, 0.17, 0)", "valence_spin_splitting_meV": 0, "valence_spin_splitting_coefficient_α_eV_Å": 0, "conduction_spin_splitting_meV": 0, "conduction_spin_splitting_coefficient_α_eV_Å": 0}, "ground_state": {"method": "r²SCAN+rVV10", "program": "dft", "energy_above_hull_meV_per_atom": 0, "magnetic_order": "none"}, "notes_on_the_results": {"notes": ["Without the coupling, neither edge is a threefold level that lies clear of the other bands, so no split-off energy is given."]}, "run_times": {"this_property": ["r²SCAN single point (22 atoms, 24 k-points): 17 s on 4 vCPUs (AMD EPYC).", "r²SCAN single point (22 atoms, 72 k-points): 12 s on 16 vCPUs (AMD EPYC).", "r²SCAN single point with band energies, 2 runs (22 atoms, 24 k-points): 17 s (bands at 43 k-points) and 19 s (bands at 53 k-points) on 16 vCPUs (AMD EPYC).", "r²SCAN+SOC single point with band energies (22 atoms, 24 k-points, with a search for the band edges over many further k-points): 54 s on 16 vCPUs (AMD EPYC).", "Together these used 28 vCPU-minutes."]}}